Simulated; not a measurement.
{"formula": "Y5Si2Sb", "space_group": "I4/mcm", "property": "relaxed structure and formation energy", "method": {"name": "r²SCAN", "program": "dft", "known_error": "On alloys and other crystals with few anions or none in our tests, it missed measured formation enthalpies by 0.05 eV per atom and volumes by 1.5% on average. Its competing phases and elements may have used any of our builds. Put on one zero, their energies agreed within 0.13 meV per atom in nine of ten, but about one magnetic run in fifty ended in another state."}, "notes": ["A learned potential took the relaxation's first steps, and DFT finished it. No distortion of lower symmetry was looked for, except any that an order of spins or orbitals brings, so the crystal may be unstable against one.", "The values with spin–orbit coupling rest on a further run, with no atom moved and the spins started along c. All the others leave it out.", "The hull is built from a list of measured and predicted phases of these elements, in the same method. Most of those were relaxed by a learned potential and then loosely by DFT, which in a few left the potential's cell as it was.", "In our tests the cohesive energies of 22 transition metals missed by 0.4 eV per atom on average, and a compound carries its elements' errors in proportion.", "The states at the Fermi level are averaged over about 0.1 eV.", "A label such as Y1 counts that element's sites, in the structure's order.", "The formation energy is relative to hcp Y (ferromagnetic in r²SCAN, unlike the real metal; the moments lower that metal by about 40 meV per Y atom), diamond Si and rhombohedral Sb.", "Our list of phases has no other structure of this formula, so none was compared.", "r²SCAN can give a metal moments that are too large, or that the real one lacks, and can choose the wrong order."], "values": {"formation_energy_eV_per_atom": -0.865, "energy_above_hull_meV_per_atom": 34, "cohesive_energy_eV_per_atom": 4.93, "band_gap_eV": 0.0, "states_at_fermi_level_per_eV_per_atom": 0.71, "unenhanced_sommerfeld_coefficient_mJ_per_K2_per_mol_of_atoms": 1.66, "density_g_per_cm3": 5.01, "volume_Å3_per_atom": 25.8, "magnetic_order": "ferromagnetic", "kind_of_order_is_decided_in_this_method": true, "net_moment_μB_per_formula_unit": 1.9, "formation_energy_with_spin_orbit_eV_per_atom": -0.865, "band_gap_with_spin_orbit_eV": 0.0, "states_at_fermi_level_with_spin_orbit_per_eV_per_atom": 0.71, "dimensions_of_bonding": 3, "is_polar": false, "nearest_neighbours_Å": {"Y–Si": 2.89, "Y–Sb": 3.29}, "neighbours": {"Y1": "4 Si at 2.99 Å, 2 Sb at 3.41 Å and 8 Y at 3.50 Å", "Y2": "3 Si (1 at 2.89 and 2 at 3.04 Å), 2 Sb at 3.29 Å and 4 Y (3 at 3.50 and 1 at 3.60 Å)", "Si": "8 Y (2 at 2.89, 2 at 2.99 and 4 at 3.04 Å)", "Sb": "10 Y (8 at 3.29 and 2 at 3.41 Å)"}, "shortest_distances_of_other_pairs_Å": {"Si–Si": 3.17}, "lowest_mixture_of_other_formulas": [{"formula": "Y5Si3", "space_group": "P6_3/mcm", "share_of_atoms": 0.5, "formation_energy_eV_per_atom": -0.784, "structure_is_from": "the Materials Project"}, {"formula": "Y5SiSb2", "space_group": "Pnma", "share_of_atoms": 0.5, "formation_energy_eV_per_atom": -1.015, "structure_is_by_analogy": true}], "energy_above_that_mixture_meV_per_atom": 34}, "structure": {"cell": {"a": 7.782, "c": 13.63}, "sites": [["Y", "4c", 0, 0, 0], ["Y", "16l", 0.159, 0.659, 0.1402], ["Si", "8h", 0.3562, 0.8562, 0], ["Sb", "4a", 0, 0, 0.25]], "relaxed_in": "r²SCAN", "before_relaxation": {"source": "a calculated one from the Alexandria database", "space_group": "I4/mcm", "cell": {"a": 7.764, "c": 13.625}, "sites": [["Y", "4c", 0, 0, 0], ["Y", "16l", 0.1599, 0.6599, 0.1402], ["Si", "8h", 0.3599, 0.8599, 0], ["Sb", "4a", 0, 0, 0.25]]}}, "run_times": {"relaxation_and_ground_state": ["The learned potential PET-MAD, first guess at the structure, which DFT may not use (16 atoms): 16 s on 4 vCPUs (AMD EPYC).", "r²SCAN single point, 2 runs (16 atoms): 15 s (5×5×5 k-mesh, light settings) and 16 s (3×3×3 k-mesh, spin-polarised) on 4 vCPUs (AMD EPYC).", "r²SCAN single point, 11 runs (spin-polarised): from 10 s (16 atoms, 5×5×5 k-mesh, light settings) to 89 s (32 atoms, 64 k-points, light settings) on 16 vCPUs (AMD EPYC), summing to 8.2 min.", "r²SCAN relaxation, 5 runs (spin-polarised): from 31 s (16 atoms, 5×5×5 k-mesh, 4 steps) to 6.2 min (64 atoms, 30 k-points, 5 steps) on 16 vCPUs (AMD EPYC), summing to 14 min.", "r²SCAN single point with band energies (16 atoms, 245 k-points, bands at 70 k-points, spin-polarised): 38 s on 16 vCPUs (AMD EPYC).", "r²SCAN single point with density of states (16 atoms, 75 k-points, 600-point k-mesh for the density of states, spin-polarised): 22 s on 16 vCPUs (AMD EPYC).", "r²SCAN+SOC single point with density of states (16 atoms, 75 k-points, 600-point k-mesh for the density of states): 66 s on 16 vCPUs (AMD EPYC).", "Together these used 6.5 vCPU-hours."]}}